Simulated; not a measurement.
{"material": "amorphous SiO₂/largely crystalline HfO₂ with an oxide layer of 75% Ca and 25% W", "family": "dipole layers between amorphous silica and largely crystalline hafnia", "design": {"dopant": "W", "codopant": "Ca", "share": 75}, "added_cations_1e14_per_cm2": {"Ca": 5.44, "W": 1.81}, "method": "Learned potentials made this structure. NEP89 quenched the two films, and PET-MAD relaxed them, and then, with every mass set to 25 u, melted the middle of the stack at 5000 K, held it at 3200 K for 4.5 ps, cooled it to 1400 K in 9 ps and then to 100 K, and relaxed it. r²SCAN at 500 eV (PAW, Γ point, dipole correction) then relaxed it for up to 12 steps, towards 0.12 eV/Å. Atoms tagged 0 stayed where the potentials put them, and those tagged 2 moved as one body. The undoped stacks' and crystalline oxides' values were calculated beforehand in the DFT code, with the same PAW files. A threshold shift is the vacuum step of a blank, which is the same stack with a layer of HfO₂, less this stack's.", "check_against_measurements": "This method missed its check: for six elements, differences between mean shifts were 0.32 V off, where 0.25 was allowed and predicting no change gives 0.44. That supports a large change's direction, and not its size. The other quantities are unchecked. No measured shift was compared for Ca. No measured shift was compared for W.", "limits": "There is no silicon channel, gate metal or fixed charge, and the layer was put at the interface by hand. The potentials have no explicit long-range electrostatics. PET-MAD's energies favour large dipoles more than r²SCAN's do, so it probably exaggerates differences between layers. The slab's free faces can set its gap. The melt's height is fixed by an assumed volume for each oxide, which the added thickness mostly repeats.", "note": "This is one small glass. Its step scatters from glass to glass by 0.6 to 1.2 V, depending on the layer, so only the mean of many is a prediction. A state's shares are as the DFT code divides it among the atoms, and another division would give other shares.", "zero_of_the_shifts": "The blank only adds HfO₂ to HfO₂, which should shift nothing, yet its vacuum step lies 0.26 ± 0.05 V from that of the stack with no layer, for an unknown cause. So the zero of these shifts is unsure by about that much, and those from the blank were mostly more negative than the measured ones.", "threshold_shift_of_all_cells_V": {"mean": -0.67, "standard_error": 0.084, "cells": 128, "mean_from_the_stack_with_no_layer": -0.406}, "r2SCAN": {"vacuum_step_hafnia_less_silica_eV": -0.043, "slab_gap_eV": 3.512, "highest_filled_state_shares": {"O": 0.95, "Si": 0.0, "Hf": 0.05, "Ca": 0.0, "W": 0.0}, "lowest_empty_state_shares": {"O": 0.4, "Si": 0.01, "Hf": 0.02, "Ca": 0.03, "W": 0.54}, "threshold_shift_V": -1.55, "largest_force_left_eV_per_angstrom": 0.138, "dopants": {"Ca": {"effective_coordination_number": 4.51, "oxygen_bond_angstrom": 2.331, "share_of_its_oxygens_on_Si": 0.11, "share_of_its_oxygens_on_Hf": 0.74}, "W": {"effective_coordination_number": 4.28, "oxygen_bond_angstrom": 1.836, "share_of_its_oxygens_on_Si": 0.0, "share_of_its_oxygens_on_Hf": 0.44}}, "Si_O_Si_bridges": 47, "oxygens_on_one_Si": 2, "O_O_bonds": 0}, "structure_from_the_learned_potentials": {"cell_angstrom": [10.5, 10.5, 29.0], "elements": "O O O Si O O Si O O Si Si Si O O Si Si O Si O Si O Si Si Si O O Si O Si O O O Si Si O O Si O O Si O O Si O O O O O O O O O O Si O Si Si O O Si O O O O O O O O Si O O O O O O O Hf Hf Hf Hf Hf Hf O Hf O Hf O O O O Hf O Hf O O O Hf O O Hf O O O O O O Hf Hf O O O O Hf Hf O O O O O O O O O O Hf O O O O O Hf Hf Hf Hf O Hf O Hf O O O O O Hf Ca Ca Ca O Ca O Ca O O O Ca O O O O O O W O W", "tags": "10010000100000111011110111110010001010000100001011110011000110000111010121122221211111121222112222112211111121212121211121222121221122221212122111111111111111111111", "positions_angstrom": [[3.499, 9.418, 12.297], [1.394, 6.51, 7.419], [8.62, 4.161, 5.161], [0.328, 6.689, 11.085], [8.257, 10.079, 8.701], [5.277, 7.773, 5.633], [3.845, 8.242, 6.201], [9.301, 0.424, 6.6], [5.336, 8.174, 10.204], [4.896, 7.31, 8.912], [1.675, 0.043, 8.787], [8.517, 4.153, 8.289], [9.757, 8.275, 7.333], [2.667, 0.768, 7.75], [8.345, 10.182, 10.35], [6.947, 2.464, 11.093], [5.585, 2.395, 11.996], [6.628, 7.547, 6.487], [4.106, 6.05, 9.654], [2.508, 0.117, 11.891], [4.033, 2.119, 9.886], [6.442, 7.89, 11.371], [4.367, 3.67, 6.204], [4.102, 8.082, 13.022], [9.825, 10.073, 11.018], [9.599, 5.782, 11.688], [8.168, 5.232, 11.157], [0.488, 7.968, 12.093], [2.022, 5.938, 6.036], [6.277, 7.185, 8.054], [7.636, 8.898, 11.039], [3.202, 4.806, 6.07], [3.911, 0.792, 6.739], [8.727, 9.536, 7.251], [6.48, 2.752, 9.549], [3.847, 7.892, 7.805], [10.398, 9.463, 12.425], [3.892, 2.138, 5.781], [4.679, 3.568, 7.793], [0.535, 7.675, 8.139], [0.061, 2.708, 6.33], [7.785, 3.733, 11.707], [7.195, 4.681, 5.832], [7.486, 8.92, 6.419], [1.434, 8.998, 8.383], [0.747, 5.16, 5.319], [9.45, 9.454, 13.728], [3.81, 9.864, 5.958], [10.466, 7.178, 9.581], [7.713, 1.049, 10.972], [5.732, 8.222, 12.79], [2.634, 5.716, 16.372], [7.202, 4.192, 7.37], [10.064, 4.243, 5.981], [7.013, 6.351, 11.456], [3.305, 5.697, 11.052], [5.148, 2.332, 8.722], [7.341, 6.294, 5.77], [0.371, 0.977, 8.586], [4.066, 2.608, 11.43], [2.167, 0.049, 10.321], [2.702, 7.331, 5.447], [9.688, 4.899, 7.432], [8.979, 2.593, 8.406], [5.714, 4.137, 5.354], [1.698, 5.838, 10.924], [3.649, 4.171, 11.523], [8.293, 5.032, 9.581], [9.943, 1.676, 7.454], [3.729, 6.7, 12.248], [5.21, 1.019, 7.735], [3.093, 1.6, 12.254], [10.002, 0.808, 23.839], [1.255, 1.463, 18.013], [10.049, 1.781, 19.922], [1.253, 3.201, 21.823], [3.006, 4.618, 22.304], [1.253, 1.955, 23.411], [8.259, 7.2, 23.414], [10.018, 5.617, 18.462], [6.505, 4.619, 22.303], [8.306, 2.938, 19.727], [3.022, 9.588, 20.055], [8.219, 8.152, 19.709], [10.237, 5.754, 16.345], [3.037, 0.288, 18.335], [6.494, 4.331, 20.063], [8.264, 8.449, 21.831], [8.314, 1.601, 18.12], [1.255, 5.728, 22.023], [10.006, 9.864, 22.317], [1.256, 8.45, 21.83], [1.266, 2.902, 19.659], [9.958, 7.065, 19.917], [10.009, 8.496, 23.793], [3.004, 8.498, 23.787], [8.254, 1.953, 23.409], [3.002, 3.251, 23.779], [2.943, 10.278, 16.346], [6.483, 5.516, 18.35], [10.003, 3.249, 23.784], [4.754, 0.48, 22.02], [10.04, 9.598, 20.18], [8.276, 9.545, 18.28], [6.496, 9.582, 20.171], [1.221, 4.272, 18.143], [4.794, 8.148, 19.68], [2.977, 5.615, 18.526], [4.756, 5.732, 22.016], [4.655, 4.206, 18.104], [6.502, 3.25, 23.775], [2.984, 4.328, 20.145], [3.002, 9.866, 22.313], [6.568, 0.355, 18.49], [3.009, 6.056, 23.832], [1.286, 6.831, 18.224], [8.256, 0.476, 22.024], [10.026, 4.336, 20.154], [2.536, 3.257, 15.53], [2.986, 1.812, 19.852], [3.004, 0.81, 23.835], [6.666, 5.047, 16.256], [1.252, 0.478, 22.026], [4.752, 3.206, 21.82], [6.504, 9.867, 22.312], [6.537, 1.814, 19.932], [6.506, 6.056, 23.831], [8.211, 6.77, 18.021], [8.26, 3.201, 21.822], [8.257, 5.729, 22.02], [10.009, 0.286, 18.484], [4.74, 2.882, 19.665], [4.753, 1.956, 23.405], [4.757, 7.202, 23.41], [10.005, 6.054, 23.836], [10.006, 4.616, 22.308], [4.736, 6.716, 18.079], [1.256, 7.201, 23.415], [6.876, 0.412, 16.323], [6.507, 8.498, 23.784], [3.04, 7.068, 19.976], [4.755, 8.454, 21.828], [6.502, 0.809, 23.833], [1.248, 8.202, 19.744], [4.45, 4.492, 15.826], [1.356, 1.324, 15.624], [2.0, 8.023, 16.214], [7.37, 8.695, 15.169], [8.211, 2.983, 16.22], [9.751, 0.136, 16.226], [8.193, 6.662, 15.746], [10.401, 3.158, 15.662], [4.924, 9.434, 18.106], [1.152, 9.427, 18.141], [5.054, 9.468, 15.82], [4.789, 1.448, 18.131], [6.508, 7.026, 19.871], [1.169, 10.442, 12.82], [3.753, 8.045, 14.58], [8.022, 1.227, 14.185], [8.36, 4.236, 18.174], [1.159, 4.54, 15.637], [1.128, 5.202, 14.055], [8.284, 10.302, 15.173]]}, "structure_after_r2SCAN": {"cell_angstrom": [10.5, 10.5, 29.0], "elements": "O O O Si O O Si O O Si Si Si O O Si Si O Si O Si O Si Si Si O O Si O Si O O O Si Si O O Si O O Si O O Si O O O O O O O O O O Si O Si Si O O Si O O O O O O O O Si O O O O O O O Hf Hf Hf Hf Hf Hf O Hf O Hf O O O O Hf O Hf O O O Hf O O Hf O O O O O O Hf Hf O O O O Hf Hf O O O O O O O O O O Hf O O O O O Hf Hf Hf Hf O Hf O Hf O O O O O Hf Ca Ca Ca O Ca O Ca O O O Ca O O O O O O W O W", "tags": "10010000100000111011110111110010001010000100001011110011000110000111010121122221211111121222112222112211111121212121211121222121221122221212122111111111111111111111", "positions_angstrom": [[3.684, 9.504, 11.986], [1.394, 6.51, 7.419], [8.62, 4.161, 5.161], [0.414, 6.62, 11.02], [8.257, 10.079, 8.701], [5.277, 7.773, 5.633], [3.845, 8.242, 6.201], [9.301, 0.424, 6.6], [5.387, 8.168, 10.183], [4.896, 7.31, 8.912], [1.675, 0.043, 8.787], [8.517, 4.153, 8.289], [9.757, 8.275, 7.333], [2.667, 0.768, 7.75], [8.402, 10.155, 10.346], [6.987, 2.438, 11.058], [5.636, 2.376, 11.984], [6.628, 7.547, 6.487], [4.171, 6.017, 9.615], [2.582, 0.151, 11.828], [4.048, 2.129, 9.898], [6.513, 7.864, 11.324], [4.367, 3.67, 6.204], [4.148, 8.18, 12.824], [9.869, 10.066, 11.049], [9.652, 5.769, 11.656], [8.218, 5.218, 11.132], [0.692, 7.951, 11.905], [2.022, 5.938, 6.036], [6.277, 7.185, 8.054], [7.729, 8.837, 11.004], [3.202, 4.806, 6.07], [3.911, 0.792, 6.739], [8.727, 9.536, 7.251], [6.479, 2.782, 9.536], [3.847, 7.892, 7.805], [10.532, 9.369, 12.385], [3.892, 2.138, 5.781], [4.679, 3.568, 7.793], [0.535, 7.675, 8.139], [0.061, 2.708, 6.33], [7.848, 3.707, 11.66], [7.195, 4.681, 5.832], [7.486, 8.92, 6.419], [1.434, 8.998, 8.383], [0.747, 5.16, 5.319], [9.727, 9.115, 13.749], [3.81, 9.864, 5.958], [10.452, 7.126, 9.543], [7.694, 1.016, 10.847], [5.795, 8.213, 12.727], [2.952, 6.153, 15.721], [7.202, 4.192, 7.37], [10.064, 4.243, 5.981], [7.058, 6.319, 11.461], [3.342, 5.686, 10.998], [5.148, 2.332, 8.722], [7.341, 6.294, 5.77], [0.371, 0.977, 8.586], [4.114, 2.628, 11.438], [2.148, 0.141, 10.296], [2.702, 7.331, 5.447], [9.688, 4.899, 7.432], [8.979, 2.593, 8.406], [5.714, 4.137, 5.354], [1.755, 5.759, 10.72], [3.744, 4.198, 11.537], [8.296, 5.06, 9.555], [9.943, 1.676, 7.454], [3.744, 6.764, 12.132], [5.21, 1.019, 7.735], [3.111, 1.641, 12.265], [10.352, 1.354, 23.126], [1.579, 2.0, 17.333], [10.39, 2.334, 19.232], [1.602, 3.747, 21.11], [3.355, 5.165, 21.591], [1.602, 2.502, 22.698], [8.608, 7.747, 22.701], [10.36, 6.167, 17.783], [6.854, 5.166, 21.59], [8.65, 3.492, 19.047], [3.34, 10.136, 19.357], [8.574, 8.718, 18.965], [10.664, 6.382, 15.675], [3.382, 0.86, 17.639], [6.845, 4.895, 19.347], [8.614, 8.996, 21.118], [8.631, 2.143, 17.473], [1.604, 6.275, 21.311], [10.355, 10.411, 21.604], [1.606, 8.996, 21.118], [1.601, 3.446, 18.953], [10.296, 7.623, 19.218], [10.358, 9.043, 23.08], [3.354, 9.045, 23.074], [8.604, 2.5, 22.696], [3.352, 3.797, 23.066], [3.309, 10.966, 15.667], [6.841, 6.084, 17.638], [10.353, 3.796, 23.071], [5.103, 1.026, 21.307], [10.347, 10.145, 19.45], [8.586, 10.087, 17.461], [6.875, 10.133, 19.46], [1.54, 4.786, 17.416], [5.138, 8.689, 18.985], [3.35, 6.162, 17.828], [5.105, 6.279, 21.303], [5.013, 4.766, 17.402], [6.851, 3.796, 23.062], [3.33, 4.877, 19.43], [3.352, 10.413, 21.6], [6.876, 0.939, 17.847], [3.358, 6.602, 23.119], [1.639, 7.339, 17.59], [8.606, 1.023, 21.312], [10.38, 4.886, 19.453], [2.857, 3.732, 14.829], [3.329, 2.371, 19.146], [3.353, 1.356, 23.122], [7.02, 5.55, 15.56], [1.601, 1.024, 21.313], [5.101, 3.753, 21.107], [6.853, 10.414, 21.599], [6.87, 2.375, 19.28], [6.855, 6.603, 23.118], [8.585, 7.315, 17.304], [8.609, 3.747, 21.11], [8.606, 6.276, 21.307], [10.356, 0.847, 17.782], [5.08, 3.452, 18.974], [5.102, 2.502, 22.692], [5.107, 7.749, 22.697], [10.354, 6.601, 23.123], [10.355, 5.162, 21.595], [5.093, 7.275, 17.379], [1.605, 7.748, 22.702], [7.146, 1.119, 15.652], [6.856, 9.045, 23.071], [3.405, 7.617, 19.28], [5.105, 9.001, 21.115], [6.851, 1.356, 23.12], [1.605, 8.756, 19.05], [4.8, 4.967, 15.157], [1.658, 1.787, 14.936], [1.838, 8.382, 15.574], [7.442, 9.122, 14.893], [8.501, 3.539, 15.64], [10.101, 0.676, 15.588], [8.596, 7.187, 14.988], [10.684, 3.687, 15.071], [5.239, 10.024, 17.456], [1.47, 9.942, 17.418], [5.217, 9.867, 15.234], [5.143, 2.033, 17.455], [6.872, 7.589, 19.146], [1.299, 10.368, 12.79], [3.739, 8.358, 14.328], [8.417, 1.032, 13.372], [8.716, 4.788, 17.488], [1.499, 4.996, 15.012], [1.406, 5.619, 13.406], [8.483, 10.625, 14.841]]}, "run_times": ["melt and quench of 2 cells with the learned potential PET-MAD, 64 runs (164 atoms): 2,000 to 4,723 s each on 4 vCPUs (AMD EPYC, Intel Xeon).", "r²SCAN relaxation, 128 runs (164 atoms): 108 to 701 s each on 16 vCPUs (AMD EPYC, Intel Xeon).", "HSE06 single point, 4 runs (164 atoms): 412 to 460 s each on 16 vCPUs (AMD EPYC)."]}